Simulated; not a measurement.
{"material": "amorphous Si₂N₂O", "defect": "Cl in place of O", "method": "These results are calculated by density functional theory, in the hybrid HSE06 unless a key names another functional. The film is modelled by 6 periodic cells, with no surface, which were chosen from 32 for a low energy, a wide gap and few dangling bonds. First the learned potential PET-MAD-S 1.6 quenched 1 from the melt at about 60 K/ps, with springs to keep hot anions from pairing; learned NEP potentials quenched 5 from the melt at about 4 K/ps and a chosen density, with springs against gas molecules, and the learned PET-MAD-S 1.6 annealed those. r²SCAN then aged each by keeping whichever of over 100 local disturbances lowered it, and r²SCAN+rVV10 relaxed it to zero stress. Plain r²SCAN then relaxed its atoms once more. Each site is a random O atom of a cell. The film only relaxes about the defect, and isn't melted or annealed with it, so an impurity that was there during growth may be bonded otherwise. Our plane-wave PAW DFT code relaxed each charge at fixed volume and spin, first in r²SCAN (500 eV) from distorted starts and from the neighbouring charges' structures, and then in HSE06 (450 eV) from the best of those, at the k-point (¼, ¼, ¼), with Γ too for the band edges. Spin–orbit coupling and zero-point motion are left out. Charged cells have Kumagai and Oba's correction, and vertical levels that of Gake et al., both in our own code, with the film's dielectric constants from perturbation theory in r²SCAN, at Γ in one to three of its cells.", "known_error": "In our tests, mostly on vacancies, H and main-group guests in oxides and nitrides, a site's thermodynamic level in HSE06 moved by 0.05 eV in VASP at the same structures (root mean square), by 0.2 in a cell four times as large, and by 0.2 with 60% more starts, which moved a mean of six sites by 0.1. Most hardly moved, and a few by 1 eV or more. Those starts moved HSE06's vertical levels by 0.4 eV, and formation energies in both HSE06 and r²SCAN by 0.2, apart from two sites in Si₃N₄. Where we compared them, HSE06's gaps of such cells lay from about 1.5 eV under measured ones (SiO₂ and AlN) to about 1 over (Nb₂O₅), so whether a level near an edge is in a real film's gap isn't settled.", "check_against_measurements": "We found no measured level of an identified defect in an amorphous nitride. In HSE06, eleven vertical levels in amorphous oxides were 0.9 eV from measured absorption, photoemission and detrapping energies (root mean square), which misses our bar of 0.6, though an absorption also has the attraction that these leave out. The error in a change was 1.2 eV, against 2.1 for predicting none. HSE06's thermodynamic levels in two silicate glasses failed against redox potentials in melts: under 80% of pairs were in order, and changes were worse than predicting none. A melt compensates each charge and these cells don't, and the errors follow the defect's charge, by about 1 eV for each unit.", "definitions": "A level is the Fermi level at which two relaxed charges are equal in energy, whatever barrier lies between them. A vertical level keeps the atoms of its first charge, and has no attraction between electron and hole. Each method's edges are its own highest filled and lowest empty levels of the same cell with nothing added. They can be tail states, and they and the film's own traps can lie on the miscoordinated atoms that a fast quench leaves. U is the level at which a charge gains an electron less that at which it loses one. It is given only at sites where every carrier is on or beside the defect, so its mean needn't be the difference of the mean levels. A carrier counts as spread if under about half of it lies in a sphere of 15 atoms' volume. So small a cell can't hold a shallow, hydrogen-like state. A state with no unpaired electron is spin-restricted. Each method has its own state of each charge, which is the lowest that it found, except that one with a spread carrier has to be 0.7 eV lower to count, and one with a carrier trapped elsewhere 0.5 eV. Charges that weren't tried can be lower, as the film itself can trap further carriers. A bond is any contact within 0.45 Å of the covalent radii's sum that no third atom bridges at over 80°. Formation energies have the Fermi level at the method's own valence edge, and exchange atoms with Cl₂ molecules and O₂ molecules. They leave out what the glass itself gained, where undoing the defect shows a gain.", "charges_tried": ["+1", "0", "−1"], "sites": 6, "levels": [{"charges": "+1/0", "above_valence_edge_in_hse06_ev": {"mean": 3.13, "standard_deviation": 0.55, "sites": 6}, "below_conduction_edge_in_hse06_ev": {"mean": 1.56, "standard_deviation": 0.64, "sites": 6}, "above_valence_edge_by_site_in_hse06_ev": [2.53, 3.07, 2.87, 3.9, 3.7, 2.69], "above_valence_edge_in_r2scan_ev": {"mean": 2.22, "standard_deviation": 0.7, "sites": 6}, "notes_on_hse06": ["At 5 of the 6 sites the spin changes on the atoms beside the Cl, and hardly on the Cl itself."]}, {"charges": "0/−1", "above_valence_edge_in_hse06_ev": {"mean": 2.58, "standard_deviation": 0.51, "sites": 6}, "below_conduction_edge_in_hse06_ev": {"mean": 2.11, "standard_deviation": 0.66, "sites": 6}, "above_valence_edge_by_site_in_hse06_ev": [1.78, 2.34, 2.44, 2.93, 3.24, 2.73], "above_valence_edge_where_all_carriers_are_on_or_beside_the_defect_in_hse06_ev": {"mean": 2.53, "standard_deviation": 0.62, "sites": 4}, "above_valence_edge_in_r2scan_ev": {"mean": 2.1, "standard_deviation": 0.55, "sites": 6}, "notes_on_hse06": ["At 3 of the 6 sites the spin changes on the atoms beside the Cl, and hardly on the Cl itself.", "At 2 of the 6 sites a carrier lies mainly on the film's atoms beyond the defect's first neighbours at charge −1, in a trap that the film has anyway or that the defect made."]}, {"charges": "+1/−1", "above_valence_edge_in_hse06_ev": {"mean": 2.85, "standard_deviation": 0.5, "sites": 6}, "below_conduction_edge_in_hse06_ev": {"mean": 1.83, "standard_deviation": 0.63, "sites": 6}, "above_valence_edge_by_site_in_hse06_ev": [2.16, 2.71, 2.65, 3.41, 3.47, 2.71], "above_valence_edge_where_all_carriers_are_on_or_beside_the_defect_in_hse06_ev": {"mean": 2.76, "standard_deviation": 0.54, "sites": 4}, "above_valence_edge_in_r2scan_ev": {"mean": 2.16, "standard_deviation": 0.53, "sites": 6}, "notes_on_hse06": ["At 2 of the 6 sites a carrier lies mainly on the film's atoms beyond the defect's first neighbours at charge −1, in a trap that the film has anyway or that the defect made."]}], "vertical_levels": [{"from_charge": "+1", "to_charge": "0", "above_valence_edge_in_hse06_ev": {"mean": 4.86, "sites": 1}, "below_conduction_edge_in_hse06_ev": {"mean": 0.27, "sites": 1}, "above_valence_edge_by_site_in_hse06_ev": [4.86, null, null, null, null, null], "notes_on_hse06": ["At 5 of the 6 sites there is no value, as a carrier lay away from the defect, the orbital nearest the gap wasn't the defect's, the changed state wasn't found on it, or a calculation failed. The mean leaves such sites out."]}, {"from_charge": "0", "to_charge": "+1", "above_valence_edge_in_hse06_ev": {"mean": 0.9, "standard_deviation": 0.34, "sites": 6}, "below_conduction_edge_in_hse06_ev": {"mean": 3.79, "standard_deviation": 0.55, "sites": 6}, "above_valence_edge_by_site_in_hse06_ev": [0.23, 1.06, 0.83, 1.11, 1.13, 1.02]}, {"from_charge": "0", "to_charge": "−1", "above_valence_edge_in_hse06_ev": {"mean": 4.41, "standard_deviation": 0.49, "sites": 6}, "below_conduction_edge_in_hse06_ev": {"mean": 0.28, "standard_deviation": 0.7, "sites": 6}, "above_valence_edge_by_site_in_hse06_ev": [3.45, 4.65, 4.39, 4.66, 4.76, 4.54], "notes_on_hse06": ["At 3 of the 6 sites it lies within the conduction band."]}, {"from_charge": "−1", "to_charge": "0", "above_valence_edge_in_hse06_ev": {"mean": 0.69, "sites": 1}, "below_conduction_edge_in_hse06_ev": {"mean": 3.93, "sites": 1}, "above_valence_edge_by_site_in_hse06_ev": [null, null, null, null, null, 0.69], "notes_on_hse06": ["At 5 of the 6 sites there is no value, as a carrier lay away from the defect, the orbital nearest the gap wasn't the defect's, the changed state wasn't found on it, or a calculation failed. The mean leaves such sites out."]}], "u_by_charge_in_hse06_ev": {"0": {"mean": -0.47, "standard_deviation": 0.37, "sites": 4}}, "states_in_hse06": [{"charge": "+1", "sites_where_it_is_the_lowest_of_the_charges_tried_somewhere_in_the_gap": 6, "sites_by_unpaired_electrons": {"0": 6}, "bonds_of_the_added_Cl": {"Si": {"mean_number": 1.5, "mean_length_angstrom": 2.13}}, "formation_energy_in_hse06_ev": {"mean": 2.39, "standard_deviation": 1.21, "sites": 6}, "formation_energy_in_r2scan_ev": {"mean": 3.03, "standard_deviation": 1.21, "sites": 6}}, {"charge": "0", "sites_by_where_its_carriers_lie": {"on or beside the defect": 6}, "sites_where_it_is_the_lowest_of_the_charges_tried_somewhere_in_the_gap": 1, "sites_by_unpaired_electrons": {"1": 6}, "sites_by_element_with_most_spin": {"Si": 6}, "spin_on_the_added_Cl_where_the_state_has_unpaired_electrons": {"mean": 0.11, "standard_deviation": 0.05, "sites": 6}, "bonds_of_the_added_Cl": {"Si": {"mean_number": 1.8, "mean_length_angstrom": 2.28}}, "formation_energy_in_hse06_ev": {"mean": 5.52, "standard_deviation": 0.72, "sites": 6}, "formation_energy_in_r2scan_ev": {"mean": 5.25, "standard_deviation": 0.59, "sites": 6}}, {"charge": "−1", "sites_by_where_its_carriers_lie": {"on or beside the defect": 4, "some trapped elsewhere in the film": 2}, "sites_where_it_is_the_lowest_of_the_charges_tried_somewhere_in_the_gap": 6, "sites_by_unpaired_electrons": {"0": 6}, "the_guests_spin_and_bonds_are_of": "the 4 of these sites with no carrier elsewhere", "bonds_of_the_added_Cl": {"Si": {"mean_number": 1.2, "mean_length_angstrom": 2.18}}, "formation_energy_in_hse06_ev": {"mean": 8.1, "standard_deviation": 0.76, "sites": 6}, "formation_energy_in_r2scan_ev": {"mean": 7.35, "standard_deviation": 0.69, "sites": 6}}], "film": {"cells": 6, "atoms_in_a_cell": {"N": 44, "O": 22, "Si": 44}, "atoms_of_all_its_cells_by_number_of_bonds_in_r2scan": {"N": {"2": 3, "3": 257, "4": 4}, "O": {"2": 128, "3": 4}, "Si": {"4": 259, "5": 5}}, "density_in_r2scan_rvv10_g_per_cm3": 2.84, "static_dielectric_constant_in_r2scan": 6.31, "electronic_dielectric_constant_in_r2scan": 3.33, "gap_in_hse06_ev": 4.68, "gap_in_r2scan_ev": 3.73, "cells_found_to_trap_one_hole_stably_with_nothing_added_in_hse06": "6 of 6", "level_of_that_hole_above_valence_edge_in_hse06_ev": {"mean": 0.44, "standard_deviation": 0.3, "sites": 6}, "cells_found_to_trap_one_electron_stably_with_nothing_added_in_hse06": "6 of 6", "level_of_that_electron_above_valence_edge_in_hse06_ev": {"mean": 3.75, "standard_deviation": 0.5, "sites": 6}}, "run_times": ["a batch of r²SCAN relaxations in our DFT code, 88 runs (110 atoms): 11 to 654 s each on 16 vCPUs (AMD EPYC, Intel Xeon).", "a batch of r²SCAN single points in our DFT code, 6 runs (110 atoms): 8 to 13 s each on 16 vCPUs (AMD EPYC).", "a batch of HSE06 relaxations in our DFT code, 36 runs (2 to 110 atoms): 10 to 1,032 s each on 16 vCPUs (AMD EPYC).", "a batch of HSE06 single points in our DFT code, 12 runs (110 atoms): 23 to 358 s each on 16 vCPUs (AMD EPYC)."]}